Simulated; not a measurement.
{"formula": "ScV3O9", "space_group": "C2/c", "property": "thermal expansion", "method": {"name": "the quasi-harmonic approximation to first order (Grüneisen's relation), by finite displacements in r²SCAN", "program": "The DFT code for the forces and stresses, with our own scripts for the phonons and their sums", "known_error": "In our test of r²SCAN on 31 insulators without moments, mostly simple and all bonded in three dimensions, which left out unsettled results, the mean coefficient near 300 K was typically 9% from the measured one, and nine in ten were within 20%."}, "notes": ["Wavevectors q are in the reciprocal axes of the conventional cell.", "The remaining notes are on the crystal's structure and ground state.", "In our tests on thirteen oxides of pentavalent V, the gap in r²SCAN was from 13% narrower than the measured one to 30% wider, and more often wider."], "caution": "Some of these results are doubtful; see the notes after them.", "structure": {"cell": {"a": 14.39, "b": 7.134, "c": 10.293, "beta": 125.99}, "sites": [["Sc", "4c", 0.25, 0.25, 0], ["V", "4e", 0, 0.4683, 0.25], ["V", "8f", 0.1172, 0.1023, 0.1774], ["O", "4a", 0, 0, 0], ["O", "8f", 0.0698, 0.3236, 0.1935], ["O", "8f", 0.0976, 0.3986, 0.9019], ["O", "8f", 0.1575, 0.0309, 0.8341], ["O", "8f", 0.2251, 0.1281, 0.1627]], "relaxed_in": "r²SCAN", "starting_structure": "a calculated one from the Alexandria database"}, "values": {"mean_linear_expansion_at_300_K_1e-6_per_K": null}, "ground_state": {"method": "r²SCAN", "program": "dft", "energy_above_hull_meV_per_atom": 0, "magnetic_order": "none"}, "notes_on_the_results": {"notes": ["The expansion isn't settled, since its modes vary too much over the zone: a set of wavevectors and a finer one give mean linear coefficients of −4.0 and −7.3 × 10⁻⁶/K, and differ by up to 7.6 in one direction. Also, at the wavevectors that were sampled some modes change so steeply with strain that by 300 K the terms which this first-order theory leaves out are large. The mode most at fault lies at 17 cm⁻¹, with 63% of its kinetic energy on O, and has a Grüneisen parameter of −36.5. Taken at face value it gives a mean linear coefficient of −7.3 × 10⁻⁶/K. The numbers that follow may be far off, and aren't counted as results. The phonons are frozen waves at 2 special wavevectors, in supercells of up to 52 atoms, with the crystal pulled and pushed by up to 0.8%. As a check, a set that samples the zone more coarsely (one special wavevector, in a supercell of 52 atoms) gives a mean coefficient of −4.0 × 10⁻⁶/K and a mean Grüneisen parameter of −0.22, both at 300 K. In one direction the two sets' coefficients differ by up to 7.6 × 10⁻⁶/K. Both sets were chosen from the lattice alone, since none of the learned potentials could guide the choice.", "At 300 K the mean linear coefficient is −7.3 × 10⁻⁶/K: 5.3 along a, −17.8 along b and 2.2 along c. The mean coefficient is −8.5 at 200 K, −6.6 at 400 K, −6.2 at 500 K, −5.7 at 700 K and −5.4 at 1000 K, and averages −6.0 from 300 to 1000 K. By 1300 K its length in one direction has changed by over 1.7%, beyond which this first-order theory isn't trusted. At face value, and if the crystal stays solid, it gives −5.3 at 1300 K. The modes and the stiffness are kept as at 0 K, so above 300 K a real crystal's coefficient usually rises further than these do. At 100 K these wavevectors give −10.3, which may be far off, since they stand poorly for the lowest modes.", "At 300 K the coefficient is the mean Grüneisen parameter, −0.40, times the heat capacity, 1.82 J/(K cm³), over three times the bulk modulus, 32.8 GPa by Reuss's bound, all at the volume that zero-point motion gives at 0 K. The first two multiply to the thermal pressure coefficient, by which the pressure rises at fixed volume: −0.72 MPa/K. The full quasi-harmonic approximation, which lets the crystal soften as it swells, runs away by 300 K. Here the full approximation takes each frequency as a straight line in the strain. In our test on seven cubic crystals, a fifth to a third of its rise over the first-order value came from that simplification.", "The lowest third of the modes, at 128 cm⁻¹ on average and with 66% of their kinetic energy on O, have a Grüneisen parameter of −1.42, and add −11.6 × 10⁻⁶/K to the mean coefficient. For the middle third (308 cm⁻¹, 74% on O) those are 0.43 and 3.0, and for the highest (777 cm⁻¹, 67% on O) 0.40 and 1.3. In the coarser set of wavevectors the parameters differ from these by up to 0.40, and the frequencies by up to 1%.", "Modes with a negative Grüneisen parameter, which stiffen as the crystal swells, take 12.1 × 10⁻⁶/K from the mean coefficient, which is more than the rest adds. They lie at 48 cm⁻¹ on average, with 66% of their kinetic energy on O.", "In so low a symmetry the expansion's principal directions needn't be the cell's axes. The three principal coefficients are −17.8, −12.1 and 8.0 × 10⁻⁶/K at 300 K. The lowest lies at 90° to a, 0° to b and 90° to c, and the highest at 21° to a, 90° to b and 33° to c. At that rate β changes by +0.92° for each 1000 K.", "Zero-point motion changes the static crystal's volume by +0.58%, and warming to 300 K by a further −0.77%, which makes 16.41 Å³ per atom. That takes the bulk modulus from the static crystal's 32.7 GPa to 32.6. The heat capacity at 300 K is 18.1 J/(K·mol of atoms) at constant volume, and 18.1 at constant pressure.", "The calculated modes' frequencies follow, in cm⁻¹ at the volume of 0 K, with each one's Grüneisen parameter under an even pressure in brackets. At q = (0, 0, 1/2), which stands for 50.0% of the zone: 2 × 41 (−2.86), 2 × 47 (−6.69), 2 × 63 (−1.17), 2 × 63 (−0.41), 2 × 97 (−0.95), 2 × 110 (−0.29), 2 × 129 (−0.18), 2 × 138 (−0.11), 2 × 158 (0.02), 2 × 184 (0.07), 2 × 209 (0.03), 2 × 214 (−0.18), 2 × 221 (−0.17), 2 × 233 (0.17), 2 × 250 (0.41), 2 × 252 (0.37), 2 × 269 (0.16), 2 × 283 (−0.03), 2 × 309 (0.68), 2 × 314 (0.29), 2 × 323 (−0.08), 2 × 330 (0.50), 2 × 339 (0.81), 2 × 357 (0.74), 2 × 364 (0.89), 2 × 391 (0.82), 2 × 406 (0.89), 2 × 476 (0.23), 2 × 505 (0.39), 2 × 559 (0.44), 2 × 733 (0.48), 2 × 807 (0.35), 2 × 835 (0.28), 2 × 880 (0.25), 2 × 883 (0.29), 2 × 983 (0.22), 2 × 988 (0.22), 2 × 1008 (0.15), 2 × 1037 (0.16). At q = (1/2, 1/2, 1/2), which stands for 50.0% of the zone: 20 (−30), 48 (−3.17), 52 (−8.54), 56 (−1.08), 64 (0.24), 66 (−1.14), 68 (0.23), 78 (−0.02), 86 (0.33), 95 (−0.45), 104 (−1.46), 112 (−0.07), 124 (−0.80), 130 (−0.56), 143 (0.10), 151 (−0.15), 157 (−0.40), 161 (0.77), 169 (−0.26), 192 (0.05), 199 (−0.30), 200 (0.04), 207 (−0.05), 214 (0.71), 216 (0.00), 220 (−0.07), 228 (0.27), 238 (0.09), 246 (−0.01), 252 (0.54), 254 (0.23), 263 (0.41), 264 (0.14), 271 (0.65), 276 (0.01), 279 (0.41), 289 (0.06), 309 (0.22), 311 (0.53), 318 (0.15), 321 (0.28), 325 (−0.22), 335 (0.59), 338 (−0.04), 339 (0.46), 349 (1.40), 354 (1.01), 360 (0.91), 368 (0.49), 371 (1.23), 378 (0.70), 381 (0.79), 395 (0.76), 408 (0.78), 475 (0.23), 484 (0.41), 506 (0.39), 510 (0.36), 560 (0.41), 562 (0.46), 708 (0.50), 724 (0.46), 810 (0.33), 820 (0.36), 839 (0.30), 843 (0.30), 875 (0.30), 878 (0.26), 884 (0.25), 891 (0.24), 983 (0.17), 986 (0.23), 991 (0.21), 992 (0.23), 1001 (0.13), 1005 (0.14), 1025 (0.19), 1031 (0.22).", "In DFT the crystal has no imaginary mode at the wavevectors that were calculated for these numbers, at the volume that it has at rest. But in the learned potentials PET-OMAD, PET-MAD and PET-OMat, which relax the structure in place of DFT, the crystal has imaginary modes of 38i, 45i and 40i cm⁻¹ at rest or under a slight strain. None of the distortions that DFT tried, which a separate search in learned potentials chose and which were frozen in with nothing relaxed, lowers its energy by as much as 0.3 meV per atom. If it has a very soft mode after all, so few wavevectors miss what that adds. Left out are defects, melting and other changes of phase, and any anharmonicity beyond the modes' shift with strain.", "In its harmonic spectrum, by frozen waves, a mode at Γ or on the zone's boundary is too soft, beside the calculation's noise, to be sure of its frequency or that it's real."]}, "run_times": {"this_property": ["The learned potential PET-OMAD, relaxation, and quasi-harmonic phonons in supercells (26-atom unit cell): 3.7 min on 16 vCPUs (AMD EPYC).", "The learned potential PET-MAD, relaxation, and quasi-harmonic phonons in supercells (26-atom unit cell): 4.7 min on 16 vCPUs (AMD EPYC).", "The learned potential PET-OMat, relaxation, and quasi-harmonic phonons in supercells (26-atom unit cell): 3.6 min on 16 vCPUs (AMD EPYC).", "The learned potential PET-MAD, search for soft phonons and shears in small supercells, with nothing relaxed (26-atom unit cell, 6 irreducible q-points): 83 s on 4 vCPUs (AMD EPYC).", "The learned potential PET-OMat, search for soft phonons and shears in small supercells, with nothing relaxed (26-atom unit cell, 6 irreducible q-points): 68 s on 4 vCPUs (AMD EPYC).", "r²SCAN single point, 4 runs (52 atoms): from 19 s (12 k-points) to 44 s (15 k-points) on 4 vCPUs, summing to 2.1 min.", "r²SCAN single point, 566 runs: from 5 s (26 atoms, 60 k-points) to 1.7 min (52 atoms, 24 k-points) on 16 vCPUs, summing to 7.2 h.", "Together these used 119 vCPU-hours."]}}